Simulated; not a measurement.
{"formula": "LuVO4", "space_group": "I4_1/amd", "property": "point defect", "of": {"defect": "F on O's site"}, "method": {"name": "r²SCAN supercell at one k-point, searched from several starting structures in PBEsol, corrected for its size, and set against HSE06's band edges", "program": "VASP 6.6.1, with our DFT code for the band edges and the permittivity, and pydefect 0.10.1 for the correction", "known_error": "Twenty donors' levels were 0.15 eV from measured ones on average, but the seven deeper than 0.1 eV were 0.4 off and the worst 1.4; formation energies were 0.5 eV off for Schottky and Frenkel pairs, nearly all in halides, and a like calculation of neutral oxygen vacancies was 0.8 eV off."}, "notes": ["Charges from +1 to −1 were calculated, in a supercell of 72 atoms whose images lie 9.9 Å apart. There, at one mean-value k-point, away from Γ, VASP relaxed seven defect structures with PBEsol, and then, with r²SCAN, the best at each charge that the defect held. A relaxation stops, often at its first step in the second functional, once it is predicted to gain under 4 meV more in the first or 8 meV in the second, and that gain is counted. One that runs out of steps may have up to 50 meV left. The size correction (after Kumagai and Oba) uses a static permittivity of 9.4 to 16.0 by axis.", "Only the nearest neighbours are listed, so longer bonds may be left out. In such a compound of V, HSE06's gap may be too wide as well as too narrow, and the levels' depths err with it. The edges' error also passes into the formation energies of charged states, and of those with a shallow or localised carrier.", "The remaining notes are on the crystal's structure and ground state.", "In our tests on thirteen oxides of pentavalent V, the gap in r²SCAN was from 13% narrower than the measured one to 30% wider, and more often wider."], "caution": "Some of these results are doubtful; see the notes after them.", "values": {"host_band_gap_eV": 4.48, "stable_charges": [1, 0], "further_charges_may_be_stable": true, "transition_levels": [{"charges": "+1/0", "above_valence_band_eV": 3.48, "below_conduction_band_eV": 1.0}], "formation_energy_with_fermi_level_at_valence_band_top_eV": {"+1": -2.26, "0": 1.21}, "formation_energy_with_fermi_level_in_mid_gap_eV": -0.02, "growth_for_these_energies": {"favours_the_defect": "most", "chemical_potentials_from_elements_at_0_K_eV": {"F": -3.94, "O": -2.83}, "in_equilibrium_with": ["solid V₃O₅ from the Materials Project", "solid Lu₃O₂F₅ from the Materials Project"]}, "unpaired_electrons": {"+1": 0, "0": 1}, "capture_of_a_carrier": {"charge_before": 0, "captures": "hole", "zero_phonon_line_eV": 3.48, "relaxation_energy_eV": 1.07, "mean_phonon_energy_meV": 80, "huang_rhys_factor": 13.4, "classical_barrier_to_nonradiative_capture_eV": 1.35, "emission_peak_if_radiative_eV": 2.4, "emission_width_at_300_K_eV": 0.72}}, "structure": {"origin_choice": 2, "cell": {"a": 7.016, "c": 6.215}, "sites": [["Lu", "4a", 0, 0.75, 0.125], ["V", "4b", 0, 0.25, 0.375], ["O", "16h", 0, 0.0631, 0.1996]], "relaxed_in": "r²SCAN", "starting_structure": "a measured one from the Crystallography Open Database"}, "ground_state": {"method": "r²SCAN", "program": "our DFT code", "energy_above_hull_meV_per_atom": 0, "magnetic_order": "none"}, "notes_on_the_results": {"notes": ["Aligned by the mean electrostatic potential, HSE06's valence-band top lies 0.68 eV below r²SCAN's, and its conduction-band bottom 0.51 eV above r²SCAN's, whose gap is 3.28 eV with the supercell's settings. Unless it is said below, a deep level stays put while those edges move, so its depth changes by that edge's shift.", "At a charge of +1, it has 1 V at 1.82 Å and 2 Lu at 2.31 to 2.58 Å, where O had 1 V at 1.71 Å and 2 Lu at 2.24 to 2.41 Å. At a charge of 0, with one unpaired electron and 86% of the atoms' spin on one V, it has 1 V at 1.89 Å and 2 Lu at 2.26 to 2.49 Å, where O had 1 V at 1.71 Å and 2 Lu at 2.24 to 2.41 Å.", "At a charge of 0 the defect can capture a hole from the valence-band top, which frees 3.48 eV. The atoms then move, by 2.5 amu^½ Å in mass-weighted distance, and give 1.07 eV to phonons, so the emission peaks at 2.40 eV. Of that relaxation, 0.29 eV is the correction for the cell's size, mostly for the ions' polarisation beyond it. The motion and its forces are only those within the cell. By the forces that set off that motion, the phonons' mean energy is 80 meV, and so the Huang–Rhys factor is 13. That makes the band 0.69 eV wide at half its height in the cold, and 0.72 eV at 300 K. The two states' parabolas cross 1.3 eV up, which is the classical barrier to capture without light. Any error in HSE06's gap passes into these energies. Stiff modes rule the phonons' mean energy, so the Huang–Rhys factor is a lower bound. The hole is taken from its band's edge, though by this method it first traps itself in this crystal, by perhaps 0.29 eV, which would lower the zero-phonon line by as much. In our tests in GaN, this method's emission peaks were 0.15 to 0.9 eV too low.", "At a charge of −1 the extra electrons spread widely from each of the search's usual starting structures that settled in PBEsol, whose conduction band lies too low. So three distorted starting structures were relaxed again at a k-point where that band lies 0.26 eV higher. None gave a settled structure with those electrons localised in the gap. A DX centre isn't ruled out.", "F₂ and O₂ are taken as no richer than at 1000 K and 1 bar, and all else is at 0 K. With the Fermi level less than 2.26 eV above the valence-band top its energy is below zero, so it would form until it had pushed the Fermi level back."]}, "run_times": {"this_property": ["Our DFT code, r²SCAN single point (12 atoms, 4×4×4 k-mesh): 7 s on 4 vCPUs (AMD EPYC).", "Our DFT code, HSE06 single point (12 atoms, 32 k-points): 12 s on 16 vCPUs (AMD EPYC).", "Our DFT code, r²SCAN single point with band energies (12 atoms, 5×5×5 k-mesh, bands at 4 k-points): 6 s on 4 vCPUs (AMD EPYC).", "Our DFT code, r²SCAN DFPT Γ-point phonons, permittivity and Born charges with their ground state (12 atoms, 4×4×4 k-mesh, further k-points of its own for the field's response): 11 s on 16 vCPUs (AMD EPYC).", "pydefect, finite-size charge corrections, 8 runs: 2 s each on 4 vCPUs, summing to 16 s.", "Its runs, timed or not, include those on the perfect crystal, and any on an element, but not those behind its hull of competing phases."]}}